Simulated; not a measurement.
{"formula": "BaCuSb", "space_group": "P6_3/mmc", "property": "Raman spectrum", "method": {"name": "harmonic modes at Γ, from force constants by displacements in r²SCAN+rVV10", "program": "The DFT code, with our own scripts for the modes and their symmetries", "known_error": "In our tests on 8 metals, half of 23 measured Raman lines were met within 2.1%, but three were 13 to 15% off."}, "notes": ["Only a few kinds of bond are examined in naming a mode's motion, so it may also stretch others.", "The lines' areas aren't calculated.", "The k-points can move a metal's low modes far: in our tests a denser mesh raised one by half in one metal, and made a large imaginary one real in another.", "The values leave out spin–orbit coupling."], "caution": "Some of these results are doubtful; see the notes after them.", "values": {"lines_allowed_by_symmetry": 2, "strongest_line_cm-1": null, "strongest_line_percent_of_area": null, "strongest_line_efficiency_1e-9_per_cm_per_sr": null, "total_efficiency_1e-9_per_cm_per_sr": null, "lines": [{"frequency_cm-1": 65, "symmetry": "E2g", "kinetic_energy_and_motion": "Sb 60%, Cu 40%"}, {"frequency_cm-1": 169, "symmetry": "E2g", "kinetic_energy_and_motion": "Cu 60%, Sb 40%; stretches Cu–Sb"}], "optical_modes_by_where_symmetry_allows_them": {"Raman": "2E2g", "infrared": "2A2u + 2E1u", "neither Raman nor infrared": "2B1g + B2u + E2u"}}, "structure": {"cell": {"a": 4.572, "c": 9.517}, "sites": [["Ba", "2a", 0, 0, 0], ["Cu", "2c", "1/3", "2/3", 0.25], ["Sb", "2d", "1/3", "2/3", 0.75]], "relaxed_in": "r²SCAN+rVV10", "starting_structure": "a calculated one from the Materials Project"}, "ground_state": {"method": "r²SCAN+rVV10", "program": "dft", "energy_above_hull_meV_per_atom": 0, "magnetic_order": "none"}, "notes_on_the_results": {"notes": ["In r²SCAN+rVV10 the crystal has no gap, so any laser would be in resonance.", "A separate calculation of its harmonic spectrum, by frozen waves, found no imaginary mode at its own wavevectors.", "The remaining notes are on the crystal's structure and ground state.", "The ground state's bands, in r²SCAN+rVV10, touch or overlap only slightly, and that functional can close a real gap."]}, "run_times": {"this_property": ["r²SCAN+rVV10 finite-difference Γ-point phonons with their ground state (6 atoms, 726 k-points): 1.8 min on 16 vCPUs (AMD EPYC)."]}}